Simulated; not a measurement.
{"formula": "CrSiTe3", "space_group": "R-3", "property": "magnetic ground state among collinear orders", "method": {"name": "r²SCAN+rVV10", "program": "dft", "known_error": "On insulators without a U in our tests, it told rightly whether a magnet has a net moment or is an antiferromagnet in 124 of 135, missed measured ordered moments by 0.4 μB on average, and gave an order to 9 of 22 that really have none."}, "notes": ["The moments are spins alone, and a site's is that within a sphere whose radius is about 0.4 of its atom's shortest bond.", "The values with spin–orbit coupling rest on a further run, with no atom moved and the spins started along c. All the others leave it out.", "Without a U, the gap in r²SCAN+rVV10 of a compound with moments on an open d shell can be several times too narrow.", "With spin–orbit coupling a gap in r²SCAN+rVV10 is usually too narrow, so it needn't be nearer the real one than the gap without."], "caution": "Some of these results are doubtful; see the notes after them.", "structure": {"cell": {"a": 6.81, "c": 20.848}, "sites": [["Cr", "6c", 0, 0, 0.166], ["Si", "6c", 0, 0, 0.4455], ["Te", "18f", 0.0023, 0.3612, 0.4174]], "relaxed_in": "r²SCAN+rVV10", "starting_structure": "a calculated one from the Materials Project"}, "values": {"magnetic_order": "ferromagnetic", "kind_of_order_is_decided_in_this_method": true, "net_moment_μB_per_formula_unit": 3.0, "magnetisation_T": 0.25, "site_moments_μB": {"Cr": 3.2, "Te": -0.08}, "with_spin_orbit": {"sizes_of_spin_moments_μB": {"Cr": 3.21}, "net_spin_moment_μB_per_formula_unit": 3.01}, "without_it_on_the_same_k_points": {"sizes_of_spin_moments_μB": {"Cr": 3.2}, "net_spin_moment_μB_per_formula_unit": 3.0}, "list_of_orders": [{"order": "parallel spins", "energy_meV_per_magnetic_atom": 0}, {"order": "spins opposed in none of the Cr–Cr pairs at 3.93 Å and all at 6.92 Å", "energy_meV_per_magnetic_atom": 1.4}, {"order": "spins opposed in 1/3 of the Cr–Cr pairs at 3.93 Å and none at 6.92 Å", "energy_meV_per_magnetic_atom": 16.2}, {"order": "spins opposed in 1/3 of the Cr–Cr pairs at 3.93 Å and all at 6.92 Å", "energy_meV_per_magnetic_atom": 17.4}, {"order": "spins opposed in all of the Cr–Cr pairs at 3.93 Å and all at 6.92 Å", "energy_meV_per_magnetic_atom": 40}]}, "measured": ["Measured: ordered moment 2.8 μB (rhombohedral van der Waals layered, single crystal, for Cr, 2 K, isothermal magnetization).", "Measured: ordered moment 2.86 μB (layered rhombohedral, single crystal, for Cr, 2 K, dc magnetization).", "Measured: saturation moment per atom 0.6 μB (layered van der Waals honeycomb, single crystal, 2 K, isothermal magnetization).", "Measured: saturation moment per atom 0.572 μB (single crystal, 2 K, SQUID magnetometry).", "Measured: saturation moment per atom 0.56 μB (single crystal, 2 K, vibrating sample magnetometry)."], "ground_state": {"method": "r²SCAN+rVV10", "program": "dft", "energy_above_hull_meV_per_atom": 0}, "notes_on_the_results": {"notes": ["By their coarse meshes of k-points, the list's energies can be several meV off.", "This is the lowest state found from eight collinear starts. The list's distances and energies, per Cr, are from rougher runs with fewer k-points, on the structure relaxed from parallel spins. With the two compared states relaxed and with the full k-points, the best other state lies 1.4 meV per Cr higher. The list leaves out further states, from +26 up."]}}